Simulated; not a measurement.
{"what": "Modifying a surface, as before an etch: added H, on bare Al(110)", "coverage": "1 H atom in the cell, which is 1.1 per nm², or 1/8 for each (1×1) cell of the unreconstructed face", "series": "The coverage changes, through 1, 2, 4, 6, 8, 12, 16 and 24 in the cell.", "method": "Plane-wave PAW DFT in our DFT code, with a smooth cutoff centred on 570 eV, a shifted 3×4 mesh, a dipole correction, and Gaussian smearing of 0.2 eV, extrapolated to zero. Slabs and gases were relaxed in r²SCAN+rVV10. RPBE and rev-vdW-DF2 are single points on the r²SCAN+rVV10 structures and lattice, and of those only rev-vdW-DF2 has dispersion. The cell keeps the untreated lattice, so a modified layer can be strained. Energies have no zero-point, thermal or spin–orbit terms, and none is a barrier. Each slab's energy had a search for lower electronic states, spin-polarised ones included. Each gas is the lowest of a few shapes, in each functional's own lowest spin, which needn't be the measured ground state.", "starting_surface": "Al₆₄, over 90.0 Å². The slab was cut from the bulk crystal, with 8 atomic layers. The lowest 3 are held at the bulk's places.", "search": "Basin hopping with short anneals, on the learned potentials PET-MAD-XS and PET-MAD-S (1.6), which have no spin, tried 6,348 structures, with the added atoms on the surface, in its bonds and beneath it. The lowest structures with other added elements were also tried here, first on a learned potential. The surface's own atoms could move, but none was added or lost. A structure didn't count if a molecule had come off (but for a hydride that hydrogen bonds hold), if two like added atoms had bonded, if one lay among the held atoms, or if it stood over 6 Å above the starting top. DFT calculated 16 of them and relaxed 3, with PET-MAD-S choosing the optimiser's steps. DFT ranked them without spin, apart from the few that had a search for lower states. The lowest in this cell needn't be the real surface's form, nor one that it can reach.", "known_errors": "This kind's check against measurements passed for structures, and missed for energies and levels. In r²SCAN+rVV10, 25 bond lengths of adatoms on metals, Si and Ge were off by a mean 1.3% (0.03 Å), and the commonest site was right in all 30 layers, though for I on Ni(100) the lowest structure was a rebuilt one, and not the measured overlayer. It overbound H, O, Cl and I on metals by a mean 12% of the bond to the free atom (0.41 eV in 14 cases, against a mark of 8%), and by 28% in the four with a halogen. On those 14, rev-vdW-DF2 erred by 12% and RPBE by 5%. They take the lowest calculated coverage, which can be below the measured one. In r²SCAN+rVV10, eight changes of a work function, ionisation energy or electron affinity were off by a mean 38% (0.51 eV, against a mark of 25%), and 11 of 12 measured signs were right. The largest error was 87% (2.6 eV), for O on diamond, where the search found a rebuilt layer that the real surface needn't have. Against nine measured enthalpies of reactions among main-group gases, the bare electronic energies were off by a mean 2% (0.16 eV) in r²SCAN+rVV10, 8% in RPBE, 5% in rev-vdW-DF2 and 2% in HSE06. Against four of tungsten's fluorides, which also lack spin–orbit coupling, r²SCAN+rVV10 overbound by a mean 7% (0.9 eV). Removal energies haven't been checked against measurements, and aren't etch rates. They can jump by several eV between coverages, with how well the hole heals. Of about 1,600 whose remaining atoms another calculation also reached, a fifth were over 10% lower with the rest in its lowest known form. RPBE's removal energies can be far below the others'. In one test each on Si, TiN and HfO₂, relaxing the slabs in RPBE at its own volume raised them by 1, 5 and 19% (up to 0.65 eV), which closed under a fifth of that difference. A second search, twice as hard and from another seed, ended over 0.05 eV a cell above or below the first in 3 of 78 plain overlayers, and in 33 of 76 rebuilt layers. Those 33 differed by a median 3% of the mean reaction energy (0.04 eV), and four by over 10%. On the same structures and one k-point, VASP differed from our DFT code by a mean 0.7% in both 173 reaction energies (0.01 eV) and 100 removal energies (0.03 eV).", "lowest_structure_in_r²SCAN+rVV10": "The added atoms lie on the surface, and break none of its back bonds.", "reaction_energies_eV (negative is downhill)": [{"reaction": "1/2 H₂(g) → H(surface)", "mean_from_the_starting_surface": {"r²SCAN+rVV10": 0.02, "RPBE": 0.14, "rev-vdW-DF2": 0.07}, "methods_on_its_sign": "too near zero to tell"}, {"reaction": "H(g) → H(surface)", "mean_from_the_starting_surface": {"r²SCAN+rVV10": -2.32, "RPBE": -2.15, "rev-vdW-DF2": -2.36}, "methods_on_its_sign": "they agree"}], "taking_off_an_atom": {"about": "The energy to take one atom of the surface into the gas, alone or with ligands from within 5 Å. PET-MAD-S ranked up to 12 unlike atoms that have enough within that reach, mostly with only their own and the nearest others, and DFT relaxed what the easiest of those left behind. That had no further search, so each value is an upper bound on its reaction's energy in this cell. A lone atom was taken from a modified site. Bonds and moves are net changes, since a like atom can drop into the hole. Only these products were tried.", "from_this_surface": [{"leaves_as": "AlH(g)", "its_unpaired_electrons_in_r²SCAN+rVV10": 0, "energy_eV": {"r²SCAN+rVV10": 3.22, "RPBE": 2.46, "rev-vdW-DF2": 2.67}, "methods_on_the_sign": "they agree", "bonds_cut": {"Al–Al": 7}, "its_ligands": "It had 1 of its 1 ligand already.", "atoms_tried": 5, "largest_move_of_the_rest_Å": 0.05}], "from_the_starting_surface": [{"leaves_as": "Al(g)", "its_unpaired_electrons_in_r²SCAN+rVV10": 1, "energy_eV": {"r²SCAN+rVV10": 3.92, "RPBE": 3.27, "rev-vdW-DF2": 3.48}, "methods_on_the_sign": "they agree", "bonds_cut": {"Al–Al": 7}, "atoms_tried": 3, "largest_move_of_the_rest_Å": 0.09}]}, "the_modified_layer": {"about": "All in r²SCAN+rVV10, as means over each group. For the surface's own atoms, two numbers are the values before and after the modification. Bonds are judged by distance. A back bond joins two of the starting surface's atoms, other than H and terminal groups, and counts as broken once it's 25% longer or another atom has gone into it. ICOHP (more negative for a stronger covalent bond, and not a bond energy) and the bond order ICOBI come from our DFT code's own, still provisional projection, and compare only between bonds of the same elements. Bader's charges are left out where their basins are in doubt. Löwdin's depend on the projection, and show only trends.", "added_atoms": [{"atoms": "1 H, bonded to 1 Al", "height_over_those_Å": 1.6, "Bader_charge_e": -0.72, "Löwdin_charge_e": -0.14, "H–Al": {"length_Å": 1.597, "ICOHP_eV": -5.38, "ICOBI": 0.84}}], "lowest_and_highest_added_atom_over_the_starting_top_Å": [1.75, 1.75], "mean_distance_to_the_nearest_like_added_atom_Å": {"H": 7.98}, "the_surface's_atoms": [{"atoms": "1 Al, bonded to 1 H of the added atoms", "rise_Å": 0.15, "Bader_charge_e": [-0.07, 0.84], "change_of_Löwdin_charge_e": 0.1, "back_bonds_an_atom": {"before": 7.0, "kept": 7.0}, "kept_back_bonds": {"to": "Al", "length_Å": [2.789, 2.856], "ICOHP_eV": [-2.21, -1.91], "ICOBI": [0.37, 0.298]}}], "broken_back_bonds_in_the_cell": 0}, "levels_eV": {"work_function_before_and_after": {"r²SCAN+rVV10": [4.18, 4.39], "RPBE": [4.03, 4.23], "rev-vdW-DF2": [4.26, 4.46]}, "its_change": {"r²SCAN+rVV10": 0.21, "RPBE": 0.21, "rev-vdW-DF2": 0.2}}, "other_structures": {"others_that_r²SCAN+rVV10_relaxed_to_within_0.01_to_0.2_eV_a_cell": 1, "some_with_other_sites_or_bonds (which needn't be the next lowest)": [{"r²SCAN+rVV10_energy_above_this_one_eV_a_cell": 0.19, "added_atoms": "1 H bonded to 2 Al. Broken bonds of the surface's own: 0."}, {"r²SCAN+rVV10_energy_above_this_one_eV_a_cell": 0.32, "added_atoms": "1 H bonded to 1 Al. Broken bonds of the surface's own: 6. New ones: 4."}]}, "structure": {"about": "Relaxed in r²SCAN+rVV10, in Cartesian Å, and without its 40 deepest atoms.", "cell": [[11.281, 0.0, 0.0], [0.0, 7.977, 0.0], [0.0, 0.0, 29.0]], "added": ["H 8.46 0.00 13.56"], "others": ["Al 8.46 7.98 11.97", "Al 8.46 3.99 11.82", "Al 0.01 3.99 11.80", "Al 5.63 3.99 11.80", "Al 2.82 3.99 11.80", "Al 2.82 7.98 11.77", "Al 0.08 7.98 11.77", "Al 5.56 7.98 11.77", "Al 9.87 1.97 10.53", "Al 7.05 1.97 10.53", "Al 9.87 6.01 10.53", "Al 7.05 6.01 10.53", "Al 1.42 5.97 10.45", "Al 4.22 2.00 10.45", "Al 1.42 2.00 10.45", "Al 4.22 5.97 10.45", "Al 8.46 3.99 9.06", "Al 8.46 0.00 9.05", "Al 11.27 3.99 9.03", "Al 5.65 3.99 9.03", "Al 0.01 0.00 9.01", "Al 5.63 0.00 9.01", "Al 2.82 3.99 9.01", "Al 2.82 0.00 9.00"]}, "run_times": ["r²SCAN+rVV10 relaxation of the starting surface in our DFT code, with other functionals' single points (64 atoms): 290 s on 16 vCPUs (AMD EPYC).", "r²SCAN+rVV10 relaxations of a gas in our DFT code, with other functionals' single points, 4 runs (1 to 2 atoms): 29 to 1,196 s each on 8 vCPUs (AMD EPYC, AMD EPYC 9755).", "relaxations with the treatment undone, on the learned potential PET-MAD-S (1.6): 22 s on 32 vCPUs (AMD EPYC).", "r²SCAN+rVV10 relaxations of the surfaces that products leave behind, in our DFT code, with other functionals' single points, 2 runs (63 atoms): 340 to 539 s each on 32 vCPUs (AMD EPYC, Intel Xeon).", "basin hopping on the learned potentials PET-MAD-XS and PET-MAD-S (1.6), 2 runs (65 atoms): 610 to 774 s each on 16 vCPUs (AMD EPYC, Intel Xeon).", "r²SCAN+rVV10 relaxations of a coverage's candidates in our DFT code, with other functionals' single points (65 atoms): 772 s on 32 vCPUs (AMD EPYC).", "relaxations with a learned potential, and not DFT (65 atoms): 1 s on one shared H100.", "a look for atoms to remove, on the learned potential PET-MAD-S (1.6): 12 s on 32 vCPUs (AMD EPYC 9755)."]}